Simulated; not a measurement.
{"formula": "Pr3Ni13B2", "space_group": "P6/mmm", "property": "orbital make-up of the electronic states", "method": {"name": "r²SCAN, with Löwdin's projections of the states", "program": "our DFT code", "known_error": "In our tests on 61 crystals, our DFT code and VASP agreed within 0.05 eV on a centre and 1 point on a share nine times in ten, but another choice of orbitals often changes a share by 10 to 60% of itself, and typically moves a centre by 0.1 eV, or by 0.3 for an early metal's d and 0.7 for a metal's p."}, "notes": ["Our DFT code projects the states on free atoms' orbitals, made orthogonal by Löwdin's method, and our own script averages over energy, so counts and shares are approximate.", "A shell's centre is the mean energy of the middle 80% of its filled states, over all its element's atoms, and its marks are the means around their 10% and 90% points. Its count includes its share of the bonds, so a formally empty shell has one too.", "Energies are from the Fermi level, and states are counted down to −12 eV, or −17 for Pr 5d and B 2p. A shell may have gaps between its marks, so its centre is a mean and needn't be a level. Weight in a distant band can pull a mark far out, and the centre too.", "Densities of states are of both spins, and are converged to about 5%, except beside narrow peaks and in dips. Those at the Fermi level are averaged over about 0.1 eV, so beside a steep edge they take in its tail.", "The rest of the states lies in shells that aren't named, such as most elements' outer s, or in no orbital, as between the atoms. Most metals' empty p shells aren't projected on, so their neighbours' counts and shares take in part of that weight.", "The d shell of Pr is wide enough to take in part of the neighbours' states, so its weight in the filled states and at the Fermi level can be too high.", "The remaining notes are on the crystal's structure and ground state.", "Pr is calculated as trivalent, with its 4f electrons held in the core, so their moment and levels are left out. Its PAW file is pslibrary's, regenerated with an added f projector that was set by agreement with VASP."], "caution": "The crystal's structure or ground state is in some doubt; see the notes after the results.", "structure": {"cell": {"a": 5.02, "c": 10.836}, "sites": [["Pr", "1a", 0, 0, 0], ["Pr", "2e", 0, 0, 0.3276], ["Ni", "3g", 0.5, 0, 0.5], ["Ni", "4h", "1/3", "2/3", 0.3196], ["Ni", "6i", 0.5, 0, 0.1326], ["B", "2c", "1/3", "2/3", 0]], "relaxed_in": "r²SCAN", "starting_structure": "a calculated one from the Materials Project"}, "values": {"filled_shells": {"Pr 5d": {"electrons_per_atom": 2.5, "centre_eV": -2.94, "lower_mark_eV": -5.8, "upper_mark_eV": -0.9}, "Ni 3d": {"electrons_per_atom": 8.8, "centre_eV": -2.0, "lower_mark_eV": -3.6, "upper_mark_eV": -0.7}, "B 2p": {"electrons_per_atom": 2.6, "centre_eV": -4.28, "lower_mark_eV": -6.4, "upper_mark_eV": -1.3}}, "states_at_the_fermi_level_per_eV_per_atom": 0.52, "mean_states_per_eV_per_atom_in_ranges_from_the_fermi_level": {"−1.5 to 0 eV": 1.64, "−0.3 to 0 eV": 0.59, "0 to 0.3 eV": 0.6, "0 to 1.5 eV": 0.56}, "shares_at_the_fermi_level_percent": {"Ni 3d": 72, "Pr 5d": 9, "B 2p": 4, "the rest": 15}, "states_at_the_fermi_level_per_eV_per_atom_of_its_element": {"Pr 5d": 0.29, "Ni 3d": 0.52, "B 2p": 0.19}}, "ground_state": {"method": "r²SCAN", "program": "our DFT code", "energy_above_hull_meV_per_atom": 3, "magnetic_order_without_4f_moments": "antiferromagnetic", "kind_of_order_is_decided_in_this_method": false}, "notes_on_the_results": {"notes": ["Within 1.5 eV of the Fermi level the density of states, per eV and atom and averaged over about 0.1 eV, is highest (2.37) at −1.40 eV. Within 1.5 eV of the Fermi level it is lowest (0.40) at +0.90 eV.", "The remaining notes are on the crystal's structure and ground state.", "The magnetic order is undecided, since the lowest states are too close to rank with confidence. DFT often gives a metal weak moments, outside its 4f shells, that the real one lacks, so this one's may not be real. In the real crystal, ordered 4f spins can induce such weak moments, and set their order."]}, "run_times": {"this_property": ["Our DFT code, r²SCAN single point with density of states (36 atoms, 192 k-points, 675-point k-mesh for the density of states, spin-polarised): 2.1 min on 16 vCPUs (AMD EPYC)."]}}